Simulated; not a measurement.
{"formula": "RaGdCuSe3", "space_group": "Cmcm", "property": "electric field gradients and quadrupole couplings", "method": {"name": "r²SCAN+rVV10", "program": "dft", "known_error": "In our tests on 74 crystals, none a known magnet or with a U, 83 quadrupole couplings lay typically 10% from the measured ones, but small ones can be far off, and in four salts with nearly degenerate d orbitals Fe's Mössbauer splittings were mostly 1.6 to 3 times too large."}, "notes": ["The gradients are for atoms at rest. Vzz is the tensor's principal value of largest size. A coupling is the size of eQVzz/h, for the isotope's tabulated quadrupole moment Q (Stone, IAEA, INDC(NDS)-0833, 2021). A site's number counts its element's sites in the structure's order.", "Spin–orbit coupling is left out, which can move the gradients at and beside Gd. In our tests it moved some heavy elements' by next to nothing, and Bi's in Bi₂Se₃ by over half.", "The gradient at Gd is less sure than the known error says: in our tests on three metals, Gd's was 0.4 to 1.6 times the measured one.", "We haven't compared a gradient at Ra with measurement, so the known error doesn't cover it.", "The gradients are those of the magnetic state, whose order, uneven filling of the orbitals or slight distortion can give a site a gradient or an asymmetry that the structure's symmetry forbids. Where it makes a site's atoms differ, the largest is given. An NQR line leaves out the hyperfine field of that order, which would split it.", "The remaining notes are on the crystal's structure and ground state.", "Nearly all the compounds of Ra from which the hull is built are copies of like elements' compounds, so a missing competing phase is likelier than usual.", "The gap in r²SCAN+rVV10 is typically 20 to 30% too narrow, by our tests.", "r²SCAN+rVV10 can choose the wrong magnetic order, or give one to a crystal that really has none."], "caution": "Some of these results are doubtful; see the notes after them.", "values": {"sites": {"Ra": {"Vzz_1e21_V_per_m2": -5.24, "asymmetry": 0.58}, "Gd": {"Vzz_1e21_V_per_m2": 3.14, "asymmetry": 0.7, "isotope": "155Gd", "quadrupole_coupling_size_MHz": 96.6, "highest_NQR_line_MHz": 52.1}, "Cu": {"Vzz_1e21_V_per_m2": -1.06, "asymmetry": 0.31, "Vzz_axis": "along c", "isotope": "63Cu", "quadrupole_coupling_size_MHz": 5.66, "highest_NQR_line_MHz": 2.88}, "Se1": {"Vzz_1e21_V_per_m2": -9.51, "asymmetry": 0.93}, "Se2": {"Vzz_1e21_V_per_m2": 9.56, "asymmetry": 0.02}}}, "structure": {"cell": {"a": 4.204, "b": 14.233, "c": 10.713}, "sites": [["Ra", "4c", 0, 0.2558, 0.25], ["Gd", "4a", 0, 0, 0], ["Cu", "4c", 0, 0.5346, 0.25], ["Se", "4c", 0, 0.9367, 0.25], ["Se", "8f", 0, 0.3671, 0.5615]], "relaxed_in": "r²SCAN+rVV10", "starting_structure": "a guess, made by putting other elements into another crystal's structure, with its cell estimated from like compounds, by learned potentials and a fit to DFT's volumes"}, "ground_state": {"method": "r²SCAN+rVV10", "program": "dft", "energy_above_hull_meV_per_atom": 0, "magnetic_order": "antiferromagnetic"}, "notes_on_the_results": {"notes": ["By Löwdin's projections, Cu's d orbitals hold 9.80 electrons, and dxy + dx²−y² − (dxz + dyz)/2 − dz² is +0.02, with z along the axis of Vzz. These counts move charge from anions to cations, so they compare only between sites with like neighbours, and to about 0.03 electron. A positive imbalance makes Vzz more positive, but uneven p orbitals, which aren't counted, often outweigh it.", "Where the asymmetry is near 1, Vzz's sign and axis say little."]}, "run_times": {"this_property": ["r²SCAN+rVV10 single point with electric field gradients (24 atoms, 72 k-points, spin-polarised): 2.6 min on 16 vCPUs (Intel Xeon).", "r²SCAN+rVV10 single point (24 atoms, 72 k-points, spin-polarised): 4.3 min on 16 vCPUs (Intel Xeon).", "Together these used 1.8 vCPU-hours."]}}